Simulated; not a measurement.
{"formula": "BiMgVO5", "space_group": "P2_1/c", "property": "doping limits", "method": {"name": "r²SCAN supercells of the charged native defects, at one k-point, corrected for their size, and set against HSE06's band edges", "program": "VASP 6.6.1, with our DFT code for the band edges and the permittivity, and pydefect 0.10.1 for the correction", "known_error": "Where two crystals' limits differed by 0.75 eV or more, the one with the lower value had reached the higher measured carrier density in 26 of 26 p-type pairs, mostly against three oxides, and 36 of 47 n-type ones, and in wide gaps the limits can be too hopeful by 0.7 eV or more."}, "notes": ["The limits are from vacancies of Bi, Mg, V and O; the vacancy of a whole VO₄ ion; interstitial Bi, Mg, V and O; the antisites O on Mg, O on V, O on Bi, Mg on O, V on O, V on Mg, V on Bi, Bi on O, Bi on Mg, Mg on V, Mg on Bi and Bi on V. Of the sites of O, only three were calculated. Net charges are in brackets, with any spin. With its electrons paired, each is taken at its usual charges, or, if it has none, at growing charges of both signs, up to one that is too great for it, and beyond 4 only as far as its ions' full charges lead. Unpaired electrons are tried where one of those states has a level for them. A listed state needn't be the defect's stable one anywhere in the gap, and at a high charge may include carriers that the host traps beside it. No molecular ion was calculated as an interstitial. The supercell has 96 atoms, and its images lie 10.4 Å apart. There, at one mean-value k-point, away from Γ, VASP relaxed 189 defect structures with PBEsol, and then, with r²SCAN, each defect's best at each charge that it held. A relaxation stops, often at its first step in the second functional, once it is predicted to gain under 4 meV more in the first or 8 meV in the second, and that gain is counted. One that runs out of steps may have up to 50 meV left. The size correction (after Kumagai and Oba) uses a static permittivity of 9 to 22 by axis.", "A limit is the Fermi level at which the first of these native defects costs nothing, and says nothing of whether a dopant dissolves or is shallow.", "The remaining notes are on the crystal's structure and ground state.", "With spin–orbit coupling a gap in r²SCAN is usually too narrow, so it needn't be nearer the real one than the gap without."], "caution": "Some of these results are doubtful; see the notes after them.", "values": {"host_band_gap_eV": 4.4, "p_type_limit_above_valence_band_eV": 1.17, "n_type_limit_below_conduction_band_eV": 0.41, "growth_for_these_limits": "the best for each doping", "are_only_lower_bounds": true}, "structure": {"cell": {"a": 5.31, "b": 11.605, "c": 7.847, "beta": 113.03}, "sites": [["Bi", "4e", 0.0656, 0.0947, 0.1796], ["Mg", "4e", 0.4491, 0.079, 0.8236], ["V", "4e", 0.1897, 0.6492, 0.9732], ["O", "4e", 0.1493, 0.1729, 0.6311], ["O", "4e", 0.2373, 0.0261, 0.9837], ["O", "4e", 0.2569, 0.5731, 0.1741], ["O", "4e", 0.2958, 0.5699, 0.8261], ["O", "4e", 0.3261, 0.7145, 0.5155]], "relaxed_in": "r²SCAN", "starting_structure": "a calculated one from the Materials Project"}, "ground_state": {"method": "r²SCAN", "program": "our DFT code", "energy_above_hull_meV_per_atom": 0, "magnetic_order": "none"}, "notes_on_the_results": {"notes": ["Aligned by the mean electrostatic potential, HSE06's valence-band top lies 0.50 eV below r²SCAN's, and its conduction-band bottom 0.45 eV above r²SCAN's, whose gap is 3.44 eV with the supercell's settings. These values leave out spin–orbit coupling, which narrows the ground state's gap by 0.11 eV. HSE06 can make a gap this wide too narrow, and both limits too hopeful. In our tests the limits were up to 0.7 eV too hopeful in main-group oxides and nitrides, and the gaps fell shortest in salts, while those of titanates and a tantalate were about right. The chemical potentials are bounded by the crystal's competing phases, calculated in our DFT code with r²SCAN at 0 K, and by O₂ at 1000 K and 1 bar, with free energies from CODATA and the NIST-JANAF tables. Any lower form of its own formula is ignored.", "p-type limit: 1.17 eV, counted from the valence-band top into the gap. With the Fermi level there, interstitial Mg (2+), V on Mg (3+) and Bi on Mg (+) cost nothing. This is in the growth that favours p-type doping most, with chemical potentials, counted from the elements at 0 K, of −1.80 eV for Bi, −5.05 eV for Mg, −6.56 eV for V and −1.10 eV for O, in equilibrium with O₂ gas at 1000 K and 1 bar.", "In that growth, with the Fermi level at the valence-band top, the formation energies, in the order in which the donors would pin it, are −2.33 eV for interstitial Mg (2+), −3.50 eV for V on Mg (3+), −1.17 eV for Bi on Mg (+), −2.26 eV for V on Mg (2+, spin 1/2), −4.30 eV for Mg on O (4+), −2.11 eV for the O vacancy (2+), −3.04 eV for the VO₄ vacancy (3+), −2.01 eV for Bi on Mg (2+, spin 1/2), −3.01 eV for Bi on Mg (3+), −2.49 eV for interstitial Bi (3+), −2.73 eV for interstitial V (4+, spin 1/2), −3.41 eV for interstitial V (5+), −3.02 eV for Bi on O (5+), −1.08 eV for V on Bi (2+), −3.53 eV for V on O (7+), −2.70 eV for V on O (6+, spin 1/2), −1.68 eV for V on O (5+, spin 1), −1.32 eV for Bi on O (4+, spin 1/2), −0.63 eV for Mg on O (3+, spin 1/2), 0.09 eV for V on O (4+, spin 3/2), 0.12 eV for interstitial Bi (2+, spin 1/2), 0.25 eV for Bi on O (3+), 0.66 eV for V on Bi (+, spin 1/2), 1.73 eV for Mg on O (2+), 0.91 eV for interstitial Mg (+, spin 1/2), 2.96 eV for V on O (3+, spin 2), 2.93 eV for Bi on O (2+, spin 1/2), 5.46 eV for O on Mg (2+), 5.47 eV for V on O (2+, spin 3/2), 7.21 eV for O on V (2+, spin 1/2), 4.53 eV for O on Mg (+, spin 1/2), 5.23 eV for Bi on O (+), 6.76 eV for O on Bi (+), 7.90 eV for O on V (+) and 8.11 eV for V on O (+, spin 1). Where a defect costs more at a greater charge, by these energies it never takes that charge with the Fermi level in the gap. Interstitial Mg (2+) has 4 O at 1.93 to 2.14 Å.", "n-type limit: 0.41 eV, counted from the conduction-band bottom into the gap. With the Fermi level there, the Bi vacancy (3−) costs nothing. This is in the growth that favours n-type doping most, with chemical potentials, counted from the elements at 0 K, of 0.00 eV for Bi, −3.84 eV for Mg, −3.20 eV for V and −2.37 eV for O, in equilibrium with elemental Bi, solid V₅O₉ and solid Mg₃V₂O₈ from the Materials Project.", "In that growth, with the Fermi level at the conduction-band bottom, the formation energies, in the order in which the acceptors would pin it, are −1.23 eV for the Bi vacancy (3−), −0.81 eV for the Mg vacancy (2−), −0.64 eV for interstitial O (2−), −0.25 eV for Mg on Bi (−), −0.64 eV for Mg on V (3−), −0.87 eV for the V vacancy (5−), −0.84 eV for O on Bi (6−, spin 1/2), −0.68 eV for O on Bi (5−), 0.43 eV for Bi on V (2−), 1.25 eV for O on V (5−), 1.14 eV for O on Bi (4−, spin 1/2), 1.53 eV for the V vacancy (4−, spin 1/2), 2.18 eV for O on V (4−, spin 1/2), 1.29 eV for the Bi vacancy (2−, spin 1/2), 3.19 eV for O on Mg (4−), 2.47 eV for O on Bi (3−), 1.71 eV for Mg on V (2−, spin 1/2), 2.82 eV for O on Mg (3−, spin 1/2), 2.41 eV for O on Mg (2−), 2.77 eV for Bi on O (2−, spin 1/2), 4.90 eV for Bi on O (3−), 1.65 eV for interstitial O (−, spin 1/2), 5.19 eV for O on V (3−), 5.31 eV for V on O (3−), 4.14 eV for O on Bi (2−, spin 1/2), 2.50 eV for Bi on V (−, spin 1/2), 5.16 eV for V on O (2−, spin 1/2), 5.51 eV for Mg on O (2−), 3.09 eV for the Mg vacancy (−, spin 1/2), 3.40 eV for Bi on O (−), 7.37 eV for O on V (2−, spin 1/2), 5.26 eV for O on Mg (−, spin 1/2), 6.02 eV for O on Bi (−), 6.30 eV for V on O (−, spin 1) and 10.67 eV for O on V (−). Where a defect costs more at a greater charge, by these energies it never takes that charge with the Fermi level in the gap. For a lower form of O on Mg (4−) there is only a rough estimate from PBEsol, by which it would pin the Fermi level later. Around the Bi vacancy (3−), its 5 nearest O (at first 2.14 to 2.47 Å away) move by 0.1 to 0.4 Å outwards.", "Interstitial Bi (5+), interstitial Bi (4+), O on Mg (4+), O on Mg (3+), O on V (3+), O on Bi (3+) and O on Bi (2+) are left out, since each doesn't hold that charge here, and takes electrons from the valence band or from distant atoms. The VO₄ vacancy (2+), O on V (7−), O on V (6−), Mg on O (4−), Mg on O (−) and Mg on O (3−) are left out, since each doesn't hold that charge here, and gives electrons to the conduction band or to distant atoms. Whether a defect holds a charge was tested only in PBEsol or r²SCAN, so a state that is left out might be held with the Fermi level between r²SCAN's band edge and HSE06's. The n-type limit lies beyond r²SCAN's own band edge, so such a state could pin the Fermi level sooner. One of the runs for each of V on O (5+, spin 1) and O on V (5−) gave no usable energy, so a cheaper form may have been missed. A hole or an electron in a wide orbital that is made of a band's own states is taken to move with that band's edge from r²SCAN to HSE06. The formation energies above include that change, which is 1.01 eV for O on Mg (2+), 1.01 eV for O on Bi (+), 0.50 eV for the Mg vacancy (−, spin 1/2) and 0.90 eV for Bi on O (3−).", "A self-trapped electron in the perfect crystal, which isn't counted here, costs nothing with the Fermi level 0.79 eV below the conduction-band bottom, so by this method it pins the Fermi level there first.", "The remaining notes are on the crystal's structure and ground state.", "Learned potentials relaxed some other structures of this formula and put them higher, and DFT didn't calculate them, so one may still be lower.", "The ground state's band edges weren't searched for again with spin–orbit coupling, so its gap with that may be too wide.", "Without spin–orbit coupling, a wide gap in r²SCAN of an oxide of Bi is typically within about 10% of the measured edge of absorption."]}, "run_times": {"this_property": ["Our DFT code, r²SCAN single point (32 atoms, 24 k-points): 20 s on 4 vCPUs (AMD EPYC).", "Our DFT code, HSE06 single point with band energies (32 atoms, 12 k-points, bands at 5 k-points): 3.6 min on 16 vCPUs (AMD EPYC).", "Our DFT code, r²SCAN single point with band energies (32 atoms, 48 k-points, bands at 4 k-points): 12 s on 16 vCPUs (AMD EPYC).", "Our DFT code, r²SCAN DFPT Γ-point phonons, permittivity and Born charges with their ground state (32 atoms, 24 k-points, further k-points of its own for the field's response): 99 s on 16 vCPUs (AMD EPYC).", "pydefect, finite-size charge corrections, 266 runs: 2 to 4 s each on 4 vCPUs, summing to 10 min.", "Its runs, timed or not, include those on the perfect crystal, and any on an element, but not those behind its hull of competing phases."]}}